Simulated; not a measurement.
{"material": "Au(111) on TiSi(110) (FeB structure)", "family": "metal films on silicides and a germanide", "design": {"metal": "Au(111)", "substrate": "TiSi(110)"}, "interface": "Au(111) on TiSi(110) (FeB structure)", "metal_structure": "fcc", "model": "A clean film on a clean face, at 0 K. It is strained to a common cell with at least six of its atoms to a layer, and never to a smaller one or a multiple of that, even where the two lattices match, so it usually meets the face at many different sites. The work of adhesion is the work to part them, or twice the metal's surface energy if that is less. The contact angle follows from it by the Young–Dupré equation.", "method": "r²SCAN+rVV10 with PAW at 450 eV, in the DFT code. The learned potential PET-MAD searched for the face's reconstruction and the film's placing, and DFT relaxed the lowest that it found, with the ceramic's lower half held and the film's outer layers rigid. There is no dipole correction. Each material's crystal and surface energy, and an insulator's band edges, were calculated once beforehand, and aren't among this design's timed runs.", "check_against_measurements": {"summary": "No measurement of wetting was found for these crystals, so the values are unchecked. On insulating oxides and halides, the same method's changes were 0.73 J/m² off, against 0.84 for predicting none.", "properties": {}}, "work_of_adhesion_J_per_m2": 2.43, "work_to_part_J_per_m2": 2.43, "work_to_part_before_sides_relax_J_per_m2": 2.81, "work_to_part_by_PET_MAD_J_per_m2": 1.99, "given_back_as_sides_relax_J_per_m2": {"film": 0.31, "ceramic": 0.07}, "contact_angle_degrees": 10, "metal_surface_energy_J_per_m2": 1.22, "ceramic_surface_energy_mean_of_both_faces_J_per_m2": 2.13, "first_layer_above_highest_ceramic_atom_angstrom": 1.73, "first_layer_to_nearest_ceramic_atom": {"Au–Ti": {"least_angstrom": 2.64, "mean_angstrom": 2.82, "film_atoms": 10, "film_atoms_near_the_least": 9, "near_means_within_angstrom": 0.35}, "Au–Si": {"least_angstrom": 2.43, "mean_angstrom": 2.57, "film_atoms": 10, "film_atoms_near_the_least": 9, "near_means_within_angstrom": 0.35}}, "in_the_top_angstrom_of_a_cell_of_the_bare_face": "2 Ti and 2 Si", "area_angstrom2": 74.1, "film_principal_strains": [0.0258, -0.008], "angle_as_laid_between_film_shortest_in_plane_bond_and_face_shortest_repeat_degrees": 30.8, "k_mesh": [5, 2, 1], "crystals": ["TiSi is indexed in Pnma, with a = 6.490 Å, b = 3.627 Å, c = 4.982 Å, as DFT relaxed it. It started from the Materials Project's entry mp-7092, which PET-MAD relaxed first."], "structure_relaxed_by_PET_MAD": {"cell_angstrom": [[0.0, 4.982, 0.0], [-14.871, 0.0, 0.0], [0.0, 0.0, 28.592]], "elements": ["Ti", "Ti", "Si", "Si", "Si", "Si", "Ti", "Ti", "Ti", "Ti", "Si", "Si", "Si", "Si", "Ti", "Ti", "Ti", "Ti", "Si", "Si", "Si", "Si", "Ti", "Ti", "Ti", "Ti", "Si", "Si", "Si", "Si", "Ti", "Ti", "Ti", "Ti", "Si", "Si", "Si", "Si", "Ti", "Ti", "Ti", "Ti", "Si", "Si", "Si", "Si", "Ti", "Ti", "Au", "Au", "Au", "Au", "Au", "Au", "Au", "Au", "Au", "Au", "Au", "Au", "Au", "Au", "Au", "Au", "Au", "Au", "Au", "Au", "Au", "Au", "Au", "Au", "Au", "Au", "Au", "Au", "Au", "Au", "Au", "Au", "Au", "Au", "Au", "Au", "Au", "Au", "Au", "Au"], "positions_angstrom": [[-4.183, 0.537, 5.5], [-11.619, 0.537, 5.5], [-3.343, 3.033, 5.557], [-10.778, 3.033, 5.557], [-6.635, 0.743, 5.789], [-14.07, 0.743, 5.789], [-5.826, 3.125, 6.436], [-13.261, 3.125, 6.436], [-1.314, 1.878, 6.877], [-8.749, 1.878, 6.877], [-0.588, 4.31, 7.066], [-8.023, 4.31, 7.066], [-3.753, 1.825, 7.554], [-11.188, 1.825, 7.554], [-3.01, 4.371, 7.901], [-10.446, 4.371, 7.901], [-5.887, 0.645, 8.375], [-13.323, 0.645, 8.375], [-5.128, 3.234, 8.849], [-12.563, 3.234, 8.849], [-0.9, 0.722, 9.093], [-8.335, 0.722, 9.093], [-0.153, 3.131, 9.51], [-7.588, 3.131, 9.51], [-3.006, 1.864, 10.034], [-10.441, 1.876, 10.022], [-2.277, 4.299, 10.395], [-9.722, 4.309, 10.399], [-5.462, 1.738, 10.671], [-12.888, 1.761, 10.687], [-4.702, 4.333, 11.162], [-12.148, 4.352, 11.159], [-0.153, 0.65, 11.559], [-7.597, 0.61, 11.547], [-6.867, 3.141, 11.938], [-14.302, 3.188, 11.929], [-2.554, 0.693, 12.4], [-10.008, 0.74, 12.38], [-1.867, 3.138, 12.636], [-9.286, 3.191, 12.635], [-4.824, 1.818, 13.16], [-12.22, 1.916, 13.184], [-3.971, 4.259, 13.675], [-11.387, 4.324, 13.716], [-7.383, 1.785, 13.908], [-14.772, 1.927, 13.937], [-6.459, 4.329, 14.007], [-13.928, 4.464, 13.979], [-7.418, 7.949, 16.129], [-5.683, 5.749, 16.093], [-10.215, 7.765, 15.322], [-8.766, 5.307, 15.582], [-13.161, 7.937, 16.013], [-11.792, 5.459, 15.844], [-16.238, 8.427, 15.457], [-14.918, 5.732, 16.149], [-19.271, 8.255, 15.876], [-17.661, 6.034, 15.074], [-7.314, 4.768, 18.322], [-5.742, 7.303, 18.418], [-10.246, 4.705, 18.169], [-8.858, 7.195, 18.346], [-13.211, 4.749, 18.312], [-11.695, 7.201, 18.281], [-16.269, 4.722, 18.315], [-14.74, 7.289, 18.421], [-19.114, 4.786, 18.331], [-17.64, 7.233, 18.018], [-7.283, 6.436, 20.725], [-5.796, 3.945, 20.725], [-10.258, 6.436, 20.725], [-8.77, 3.945, 20.725], [-13.232, 6.436, 20.725], [-11.745, 3.945, 20.725], [-16.206, 6.436, 20.725], [-14.719, 3.945, 20.725], [-19.18, 6.436, 20.725], [-17.693, 3.945, 20.725], [-7.284, 8.096, 23.092], [-5.796, 5.606, 23.092], [-10.258, 8.096, 23.092], [-8.77, 5.606, 23.092], [-13.232, 8.096, 23.092], [-11.745, 5.606, 23.092], [-16.206, 8.096, 23.092], [-14.719, 5.606, 23.092], [-19.18, 8.096, 23.092], [-17.693, 5.606, 23.092]]}, "structure_relaxed_by_DFT": {"cell_angstrom": [[0.0, 4.982, 0.0], [-14.871, 0.0, 0.0], [0.0, 0.0, 28.592]], "elements": ["Ti", "Ti", "Si", "Si", "Si", "Si", "Ti", "Ti", "Ti", "Ti", "Si", "Si", "Si", "Si", "Ti", "Ti", "Ti", "Ti", "Si", "Si", "Si", "Si", "Ti", "Ti", "Ti", "Ti", "Si", "Si", "Si", "Si", "Ti", "Ti", "Ti", "Ti", "Si", "Si", "Si", "Si", "Ti", "Ti", "Ti", "Ti", "Si", "Si", "Si", "Si", "Ti", "Ti", "Au", "Au", "Au", "Au", "Au", "Au", "Au", "Au", "Au", "Au", "Au", "Au", "Au", "Au", "Au", "Au", "Au", "Au", "Au", "Au", "Au", "Au", "Au", "Au", "Au", "Au", "Au", "Au", "Au", "Au", "Au", "Au", "Au", "Au", "Au", "Au", "Au", "Au", "Au", "Au"], "positions_angstrom": [[-4.183, 0.537, 5.5], [-11.619, 0.537, 5.5], [-3.343, 3.033, 5.557], [-10.778, 3.033, 5.557], [-6.635, 0.743, 5.789], [-14.07, 0.743, 5.789], [-5.826, 3.125, 6.436], [-13.261, 3.125, 6.436], [-1.314, 1.878, 6.877], [-8.749, 1.878, 6.877], [-0.588, 4.31, 7.066], [-8.023, 4.31, 7.066], [-3.753, 1.825, 7.554], [-11.188, 1.825, 7.554], [-3.01, 4.371, 7.901], [-10.446, 4.371, 7.901], [-5.887, 0.645, 8.375], [-13.323, 0.645, 8.375], [-5.128, 3.234, 8.849], [-12.563, 3.234, 8.849], [-0.9, 0.722, 9.093], [-8.335, 0.722, 9.093], [-0.153, 3.131, 9.51], [-7.588, 3.131, 9.51], [-3.009, 1.868, 10.02], [-10.448, 1.867, 10.011], [-2.277, 4.306, 10.398], [-9.718, 4.298, 10.397], [-5.469, 1.739, 10.672], [-12.898, 1.761, 10.689], [-4.719, 4.329, 11.147], [-12.157, 4.346, 11.15], [-0.166, 0.652, 11.565], [-7.601, 0.593, 11.553], [-6.871, 3.127, 11.94], [-14.301, 3.196, 11.925], [-2.564, 0.711, 12.404], [-10.021, 0.717, 12.364], [-1.861, 3.15, 12.618], [-9.298, 3.155, 12.621], [-4.828, 1.817, 13.163], [-12.215, 1.9, 13.178], [-3.976, 4.242, 13.641], [-11.387, 4.298, 13.699], [-7.409, 1.742, 13.895], [-14.771, 1.935, 13.928], [-6.466, 4.317, 14.008], [-13.935, 4.469, 13.986], [-7.444, 7.927, 16.078], [-5.664, 5.798, 16.041], [-10.208, 7.734, 15.299], [-8.784, 5.293, 15.594], [-13.156, 7.816, 15.927], [-11.759, 5.367, 15.848], [-16.301, 8.349, 15.421], [-15.019, 5.696, 16.095], [-19.243, 8.305, 15.865], [-17.75, 5.929, 15.176], [-7.311, 4.788, 18.228], [-5.748, 7.328, 18.34], [-10.254, 4.679, 18.157], [-8.882, 7.185, 18.276], [-13.234, 4.715, 18.197], [-11.713, 7.17, 18.215], [-16.289, 4.686, 18.269], [-14.732, 7.278, 18.327], [-19.128, 4.79, 18.276], [-17.62, 7.191, 17.95], [-7.285, 6.443, 20.592], [-5.798, 3.952, 20.592], [-10.259, 6.443, 20.592], [-8.772, 3.952, 20.592], [-13.233, 6.443, 20.592], [-11.746, 3.952, 20.592], [-16.208, 6.443, 20.592], [-14.72, 3.952, 20.592], [-19.182, 6.443, 20.592], [-17.694, 3.952, 20.592], [-7.285, 8.104, 22.959], [-5.798, 5.613, 22.959], [-10.259, 8.104, 22.959], [-8.772, 5.613, 22.959], [-13.233, 8.104, 22.959], [-11.746, 5.613, 22.959], [-16.208, 8.104, 22.959], [-14.72, 5.613, 22.959], [-19.182, 8.104, 22.959], [-17.695, 5.613, 22.959]]}, "run_times": ["search of a film's placings with PET-MAD (88 atoms): 82 s on 16 vCPUs (AMD EPYC).", "r²SCAN+rVV10 relaxation of a slab, 5 runs (40 to 88 atoms): 49 to 460 s each on 16 vCPUs (AMD EPYC)."]}